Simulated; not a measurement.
{"formula": "PbBe2(PO4)2", "space_group": "P2_1/c", "property": "band gap", "method": {"name": "HSE06, without phonons or spin–orbit coupling, but for the values that name the coupling", "program": "dft", "known_error": "In our tests on 56 compounds of Tl, Pb or Bi, HSE06 without spin–orbit coupling missed the measured gap by 0.5 eV on average, and was usually too wide."}, "notes": ["HSE06's band edges were sought on its k-mesh, at points where the ground state's bands lie at or near their edges, and where its own levels pointed to a narrower gap. So a place that symmetry doesn't fix is usually taken from those bands, and is only rough.", "The change that spin–orbit coupling makes to the gap is from HSE06 made self-consistent with it.", "HSE06's band edges weren't searched for again with the coupling, so its gap with that may really be narrower.", "In our tests on 16 gaps under 4 eV, HSE06 with the coupling was 0.2 eV narrower than measured on average, and it can be 1 eV narrower in an ionic crystal.", "Coordinates of k are in the reciprocal axes of the conventional cell."], "caution": "The crystal's structure or ground state is in some doubt; see the notes after the results.", "values": {"band_gap_eV": 6.18, "gap_type": "indirect", "valence_top_at": "zone-boundary point k = (0.5, 0.5, 0)", "conduction_bottom_at": "zone-boundary point k = (0.5, 0, 0)", "least_direct_gap_eV": 6.26, "least_direct_gap_at": "near k = (0.4, 0.06, −0.01)", "band_gap_with_spin_orbit_eV": 5.55, "least_direct_gap_with_spin_orbit_eV": 5.62}, "structure": {"cell": {"a": 8.082, "b": 9.048, "c": 8.42, "beta": 90.11}, "sites": [["Pb", "4e", 0.2437, 0.0924, 0.3941], ["Be", "4e", 0.0717, 0.0825, 0.7736], ["Be", "4e", 0.4241, 0.6932, 0.4349], ["P", "4e", 0.0658, 0.6958, 0.4317], ["P", "4e", 0.4364, 0.0871, 0.7692], ["O", "4e", 0.0181, 0.5871, 0.2977], ["O", "4e", 0.0473, 0.6442, 0.8688], ["O", "4e", 0.0618, 0.1794, 0.9331], ["O", "4e", 0.2389, 0.6669, 0.4934], ["O", "4e", 0.2587, 0.1014, 0.701], ["O", "4e", 0.4443, 0.1842, 0.9177], ["O", "4e", 0.4457, 0.6405, 0.8623], ["O", "4e", 0.4846, 0.5729, 0.3029]], "relaxed_in": "r²SCAN", "starting_structure": "a calculated one from the Materials Project"}, "ground_state": {"method": "r²SCAN", "program": "dft", "energy_above_hull_meV_per_atom": 0, "band_gap_eV": 5.21, "band_gap_with_spin_orbit_eV": 4.59, "magnetic_order": "none"}, "notes_on_the_results": {"notes": ["The remaining notes are on the crystal's structure and ground state.", "The ground state's band edges weren't searched for again with spin–orbit coupling, so its gap with that may be too wide."]}, "run_times": {"this_property": ["HSE06 single point with band energies, 2 runs (52 atoms, 8 k-points): 41 s (bands at 6 k-points) and 41 s (bands at 2 k-points) on 16 vCPUs (AMD EPYC).", "HSE06+SOC single point with band energies (52 atoms, 8 k-points, bands at 2 k-points): 2.5 min on 32 vCPUs (AMD EPYC).", "Together these used 1.7 vCPU-hours."]}}